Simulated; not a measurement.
{"formula": "Ba2CuO3", "space_group": "Immm", "property": "relaxed structure and formation energy", "method": {"name": "r²SCAN", "program": "our DFT code", "known_error": "On oxides and halides in our tests, it missed measured formation enthalpies by 0.07 eV per atom and volumes by 1% on average. Its competing phases and elements may have used one too. Put on one zero, their energies agreed within 0.13 meV per atom in nine of ten, but about one magnetic run in fifty ended in another state."}, "notes": ["A learned potential took the relaxation's first steps, and DFT finished it. No distortion of lower symmetry was looked for, except any that an order of spins or orbitals brings, so the crystal may be unstable against one.", "The hull is built from a list of measured and predicted phases of these elements, in the same method. Most of those were relaxed by a learned potential and then loosely by DFT, which in a few left the potential's cell as it was.", "In our tests the cohesive energies of 22 transition metals missed by 0.4 eV per atom on average, and a compound carries its elements' errors in proportion.", "A label such as O1 counts that element's sites, in the structure's order.", "The formation energy is relative to bcc Ba, fcc Cu and O₂ molecules.", "Its gap is called direct or indirect in the zone of the magnetic cell, which is twice as large as the crystal's primitive cell and folds its bands.", "r²SCAN can choose the wrong magnetic order, or give one to a crystal that really has none."], "caution": "Some of these results are doubtful; see the notes after them.", "structure": {"cell": {"a": 3.802, "b": 4.105, "c": 13.091}, "sites": [["Ba", "4i", 0, 0, 0.3544], ["Cu", "2a", 0, 0, 0], ["O", "2d", 0.5, 0, 0.5], ["O", "4i", 0, 0, 0.1469]], "relaxed_in": "r²SCAN", "before_relaxation": {"source": "a calculated one from the Materials Project", "space_group": "Immm", "cell": {"a": 3.833, "b": 4.128, "c": 13.105}, "sites": [["Ba", "4i", 0, 0, 0.3546], ["Cu", "2a", 0, 0, 0], ["O", "2d", 0.5, 0, 0.5], ["O", "4i", 0, 0, 0.1467]]}}, "values": {"formation_energy_eV_per_atom": -2.189, "energy_above_hull_meV_per_atom": 0, "cohesive_energy_eV_per_atom": 4.94, "band_gap_eV": 0.94, "gap_is_direct": false, "least_direct_gap_eV": 1.02, "density_g_per_cm3": 6.28, "volume_Å3_per_atom": 17.02, "magnetic_order": "antiferromagnetic", "kind_of_order_is_decided_in_this_method": true, "net_moment_μB_per_formula_unit": 0.0, "dimensions_of_bonding": 3, "is_polar": false, "nearest_neighbours_Å": {"Cu–O": 1.92, "Ba–O": 2.69}, "neighbours": {"Ba": "7 O (2 at 2.69, 1 at 2.72 and 4 at 2.80 Å)", "Cu": "4 O (2 at 1.92 and 2 at 2.05 Å) [CuO₄ square]", "O1": "2 Cu at 2.05 Å (180° apart) and 4 Ba at 2.69 Å", "O2": "1 Cu at 1.92 Å and 5 Ba (1 at 2.72 and 4 at 2.80 Å)"}, "shortest_distances_of_other_pairs_Å": {"Ba–Cu": 3.38, "Ba–Ba": 3.8, "Cu–Cu": 3.8}, "lowest_mixture_of_other_formulas": [{"formula": "BaCuO2", "space_group": "Cmcm", "share_of_atoms": 0.667, "formation_energy_eV_per_atom": -1.864, "structure_is_from": "the Materials Project"}, {"formula": "BaO", "space_group": "Fm-3m", "share_of_atoms": 0.333, "formation_energy_eV_per_atom": -2.759, "structure_is_from": "the Materials Project"}], "energy_above_that_mixture_meV_per_atom": -26}, "notes_on_the_results": {"notes": ["Through its 7 O, Ba shares faces with 2 Ba, edges with 7 Ba and 4 Cu, and corners with 6 Ba and 1 Cu. Through its 4 O, Cu shares edges with 8 Ba, and corners with 2 Ba and 2 Cu (Cu–O–Cu 180°).", "An estimate puts this formula's other structure higher. It rests on a stored DFT result in VASP's r²SCAN, shifted by a fit to the scale of our DFT code's r²SCAN. Only the shift depends on a structure that a learned potential relaxed. The nearest is in space group Cmcm, and is estimated to lie about 5 meV per atom higher.", "The relaxed crystal is itself among the listed phases, one from the Materials Project, and the Materials Project or the COD lists a sample in its space group.", "Without a U, the gap in r²SCAN of a compound with moments on an open d shell can be several times too narrow."]}, "run_times": {"relaxation_and_ground_state": ["Our DFT code, r²SCAN single point, 7 runs: from 7 s (6 atoms, 120 k-points, spin-polarised) to 41 s (12 atoms, 144 k-points, spin-polarised, light settings) on 4 vCPUs (Intel Xeon), summing to 2.4 min.", "Our DFT code, r²SCAN single point, 4 runs (12 atoms, spin-polarised): from 6 s (144 k-points, light settings) to 26 s (200 k-points) on 16 vCPUs (Intel Xeon), summing to 47 s.", "Our DFT code, r²SCAN relaxation, 2 runs (6 atoms, 392 k-points): 10 s (5 steps) and 19 s (4 steps) on 4 vCPUs (Intel Xeon).", "Our DFT code, r²SCAN relaxation, 2 runs (spin-polarised, 6 steps): 7 s (12 atoms, 90 k-points) and 22 s (6 atoms, 392 k-points) on 16 vCPUs (Intel Xeon).", "Our DFT code, r²SCAN relaxation (12 atoms, 90 k-points, spin-polarised, 7 steps): 3.6 min on 16 vCPUs (Intel Xeon).", "Our DFT code, r²SCAN single point, 2 runs (12 atoms, 200 k-points, spin-polarised): 56 to 86 s each on 16 vCPUs (Intel Xeon).", "Our DFT code, r²SCAN single point with band energies, 2 runs (12 atoms, 200 k-points, spin-polarised): 9 s (bands at 41 k-points) and 18 s (bands at 96 k-points) on 16 vCPUs (Intel Xeon).", "Together these used 2.2 vCPU-hours."]}}